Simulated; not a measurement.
{"formula": "YF3", "space_group": "Pnma", "property": "point defect", "of": {"defect": "S on F's site", "site": ["F", "4c", 0.4775, 0.25, 0.912]}, "method": {"name": "HSE06 supercell at one k-point, with the atoms relaxed from where r²SCAN left them after a search in PBEsol, and corrected for its size, with r²SCAN's changes of energy in a larger supercell of 192 atoms", "program": "VASP 6.6.1, with our DFT code for the band gap and the permittivities, and pydefect 0.10.1 for the correction", "known_error": "Only two deep acceptors' levels were checked, which were 0.06 and 0.13 eV deeper than measured; those tests had no larger supercell and no relaxation in the hybrid."}, "notes": ["The remaining notes are on the crystal's structure and ground state.", "The gap of a halide in r²SCAN is typically 25 to 35% too narrow, by our tests."], "caution": "Some of these results are doubtful; see the notes after them.", "structure": {"cell": {"a": 6.378, "b": 6.862, "c": 4.375}, "sites": [["Y", "4c", 0.1311, 0.25, 0.0621], ["F", "4c", 0.4775, 0.25, 0.912], ["F", "8d", 0.1653, 0.5632, 0.8798]], "relaxed_in": "r²SCAN", "starting_structure": "a measured one from the Crystallography Open Database"}, "values": {"host_band_gap_eV": 10.25, "stable_charges": [3, 1, 0, -1], "further_charges_may_be_stable": true, "transition_levels": [{"charges": "+3/+1", "above_valence_band_eV": 2.88, "below_conduction_band_eV": 7.37}, {"charges": "+1/0", "above_valence_band_eV": 3.61, "below_conduction_band_eV": 6.64}, {"charges": "0/-1", "above_valence_band_eV": 5.23, "below_conduction_band_eV": 5.01}], "capture_of_a_carrier": {"charge_before": -1, "captures": "hole", "zero_phonon_line_eV": 5.23, "relaxation_energy_eV": 1.38, "mean_phonon_energy_meV": 47, "huang_rhys_factor": 29.0, "classical_barrier_to_nonradiative_capture_eV": 2.71, "emission_peak_if_radiative_eV": 3.86, "emission_width_at_300_K_eV": 0.71}}, "ground_state": {"method": "r²SCAN", "program": "our DFT code", "energy_above_hull_meV_per_atom": 0, "magnetic_order": "none"}, "notes_on_the_results": {"notes": ["Charges from +3 to −1 were calculated, in a supercell of 96 atoms whose images lie 10.3 Å apart. There, at one mean-value k-point, away from Γ, VASP relaxed 64 defect structures with PBEsol, and then, with r²SCAN, the best at each charge that the defect held. A relaxation stops, often at its first step in the second functional, once it is predicted to gain under 4 meV more in the first or 8 meV in the second, and that gain is counted. One that runs out of steps may have up to 50 meV left. The size correction (after Kumagai and Oba) uses a static permittivity of 9.2 to 14.1 by axis. Each of two sites of F had its own search through the charges. The numbers here are for the site F1, on which the defect costs least in r²SCAN, to within 0.05 eV, at a charge of 0.", "VASP then relaxed the perfect cell and five of the defect's structures in HSE06, on the same lattice. The perfect cell's atoms moved by up to 0.02 Å, which gained 0.03 eV, and the defect's structures were given the same moves beforehand. The valence-band top is the perfect cell's highest level, moved by r²SCAN's step from its k-point to the true top. The gap of 10.25 eV is HSE06's by our DFT code on r²SCAN's structure, less the 0.01 eV by which relaxing narrowed it at the cell's k-point.", "With r²SCAN, VASP also relaxed the states that are stable or nearly so in a larger supercell, of 192 atoms whose images lie 13.7 Å apart, and corrected them likewise. That changed their energies by −0.13 eV at +3, −0.06 eV at +2, −0.01 eV at +1, −0.04 eV at 0 and −0.02 eV at −1. HSE06 wasn't run in that cell, and its energies at those charges are given the same changes.", "As the Fermi level rises through the gap, the defect's charge goes from +3 to +1, then 0, then −1. (+3/+1) lies 2.88 eV above the valence-band top and 7.37 eV below the conduction-band bottom. It takes more than one electron at once (negative U), and there the charge +2 lies 0.12 eV higher. (+1/0) lies 3.61 eV above the valence-band top and 6.64 eV below the conduction-band bottom. (0/−1) lies 5.23 eV above the valence-band top and 5.01 eV below the conduction-band bottom.", "Counting from the valence-band top, the study from r²SCAN's energies, in HSE06's gap of 10.26 eV on r²SCAN's structure, has (+3/+2) at 2.72 eV; (+2/+1) at 2.86 eV; (+1/0) at 3.35 eV; (0/−1) at 5.25 eV.", "At a charge of −1, it has 3 Y at 2.48 to 2.53 Å and 8 F at 2.81 to 2.99 Å, where F had 3 Y at 2.29 to 2.52 Å and 8 F at 2.58 to 2.81 Å. At a charge of 0, with one unpaired electron and 80% of the atoms' spin on one S, it has 3 Y at 2.55 to 2.65 Å and 10 F at 2.73 to 3.04 Å, where F had 3 Y at 2.29 to 2.52 Å and 10 F at 2.58 to 2.94 Å. At a charge of +1, it has 5 F at 1.73 to 2.83 Å and 1 Y at 2.71 Å, where F had 3 Y at 2.29 to 2.52 Å and 6 F at 2.58 to 2.78 Å, and lies 0.4 Å off the site. At a charge of +3, it has 3 F at 1.65 to 1.83 Å, where F had 3 Y at 2.29 to 2.52 Å and 6 F at 2.58 to 2.78 Å, and lies 1.5 Å off the site.", "The defect's own relaxation in HSE06 gained 0.07 eV at +3, 0.04 eV at +2, 0.04 eV at +1, 0.01 eV at 0 and 0.00 eV at −1.", "At a charge of −1 the defect can capture a hole from the valence-band top, which frees 5.23 eV. The atoms then move, by 2.3 amu^½ Å in mass-weighted distance, and give 1.38 eV to phonons, so the emission peaks at 3.86 eV. Of that relaxation, 0.56 eV is the correction for the cell's size, mostly for the ions' polarisation beyond it. The motion and its forces are only those within the cell. By the forces that set off that motion, the phonons' mean energy is 47 meV, and so the Huang–Rhys factor is 29. That makes the band 0.60 eV wide at half its height in the cold, and 0.71 eV at 300 K. The two states' parabolas cross 2.7 eV up, which is the classical barrier to capture without light. Any error in HSE06's gap passes into these energies. Stiff modes rule the phonons' mean energy, so the Huang–Rhys factor is a lower bound. In our one test, HSE06 put the emission of C in GaN 0.6 eV too low.", "The levels on the other site are only for information, and are from r²SCAN's energies in the first supercell, counted from HSE06's valence-band top. On F2 it costs 0.35 eV more in mid-gap, and has (+3/+2) at 3.06 eV; (+2/+1) at 3.15 eV; (+1/0) at 3.74 eV; (0/−1) at 4.80 eV.", "No charge more positive than +3 was calculated, though it may reach one, so a level may be missing. Only the nearest neighbours are listed, so longer bonds may be left out. An element's sites are numbered in the order in which the structure lists them.", "HSE06 often makes so wide a gap too narrow, by a few tenths of an eV or, in the widest, by over 2 eV, so levels may lie further from one edge or both than is given, and one just inside the true gap may be missed."]}, "run_times": {"this_property": ["Our DFT code, r²SCAN single point (16 atoms, 48 k-points): 14 s on 4 vCPUs (Intel Xeon).", "Our DFT code, HSE06 single point with band energies (16 atoms, 45 k-points, bands at 8 k-points): 62 s on 16 vCPUs (AMD EPYC).", "Our DFT code, r²SCAN single point with band energies (16 atoms, 108 k-points, bands at 4 k-points): 7 s on 4 vCPUs (AMD EPYC).", "Our DFT code, r²SCAN DFPT Γ-point phonons, permittivity and Born charges with their ground state (16 atoms, 48 k-points, further k-points of its own for the field's response): 24 s on 16 vCPUs (AMD EPYC).", "pydefect, finite-size charge corrections, 75 runs: 2 to 6 s each on 4 vCPUs, summing to 3.0 min.", "Its runs, timed or not, include those on the perfect crystal, and the semilocal search for the defect's structures."]}}